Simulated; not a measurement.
{"formula": "CuSO4·5H2O", "space_group": "P-1", "property": "Bader charges", "method": {"name": "r²SCAN+U+rVV10 (U = 3 eV on Cu), with Bader's analysis of the density", "program": "our DFT code", "known_error": "In our tests on over 100 crystals, our DFT code's and VASP's mean charges of an element differed by 0.01 e in the median, and by about 0.3 e at most, in perchlorates, where our DFT code's match a calculation with all the electrons."}, "notes": ["Sites are numbered by element in the order of the structure's list, and are given only where an element's atoms differ by 0.05 e or more.", "A Bader charge is not an oxidation state: in a salt it's usually smaller, and in an alloy it also counts how the atoms share the space.", "Our own script averages the atoms' charges, and gives any maximum of the density on a bond between two like atoms of a non-metal or metalloid to those atoms.", "The remaining notes are on the crystal's structure and ground state.", "In our tests on ten oxides and oxychlorides of divalent Cu, the gap in r²SCAN with a U missed measured ones by 0.4 eV on average, and was from 1.0 too narrow to 0.4 too wide.", "r²SCAN+U+rVV10 can choose the wrong magnetic order, or give one to a crystal that really has none."], "caution": "The crystal's structure or ground state is in some doubt; see the notes after the results.", "values": {"mean_charges_e": {"Cu": 1.37, "H": 0.65, "S": 4.06, "O": -1.32}, "charges_of_unlike_sites_e": {"Cu1": 1.4, "Cu2": 1.35, "O1": -1.26, "O2": -1.23, "O3": -1.23, "O4": -1.43, "O5": -1.26, "O6": -1.42, "O7": -1.42, "O8": -1.24, "O9": -1.42}, "mean_basin_volumes_Å3": {"Cu": 9.2, "H": 1.6, "S": 3.6, "O": 16.0}}, "structure": {"cell": {"a": 5.956, "b": 6.018, "c": 10.435, "alpha": 77.09, "beta": 82.51, "gamma": 72.4}, "sites": [["Cu", "1a", 0, 0, 0], ["Cu", "1g", 0, 0.5, 0.5], ["H", "2i", 0.0832, 0.1871, 0.7061], ["H", "2i", 0.1195, 0.3102, 0.0957], ["H", "2i", 0.1626, 0.635, 0.8828], ["H", "2i", 0.2228, 0.7887, 0.5132], ["H", "2i", 0.2422, 0.6032, 0.6487], ["H", "2i", 0.2941, 0.9063, 0.3049], ["H", "2i", 0.3324, 0.1684, 0.6252], ["H", "2i", 0.3281, 0.0995, 0.3731], ["H", "2i", 0.3424, 0.1811, 0.8741], ["H", "2i", 0.4291, 0.8935, 0.8905], ["S", "2i", 0.3775, 0.5131, 0.2155], ["O", "2i", 0.0182, 0.7353, 0.9208], ["O", "2i", 0.1605, 0.2034, 0.6177], ["O", "2i", 0.1366, 0.6924, 0.5787], ["O", "2i", 0.2059, 0.7514, 0.1862], ["O", "2i", 0.2942, 0.0339, 0.8987], ["O", "2i", 0.3345, 0.3975, 0.3532], ["O", "2i", 0.3636, 0.364, 0.1232], ["O", "2i", 0.3662, 0.9273, 0.3785], ["O", "2i", 0.3792, 0.4563, 0.8006]], "relaxed_in": "r²SCAN+U+rVV10 (U = 3 eV on Cu)", "starting_structure": "a measured one from the Crystallography Open Database"}, "ground_state": {"method": "r²SCAN+U+rVV10", "program": "our DFT code", "energy_above_hull_meV_per_atom": 0, "magnetic_order": "ferromagnetic", "kind_of_order_is_decided_in_this_method": false}, "notes_on_the_results": {"notes": ["The remaining notes are on the crystal's structure and ground state.", "Its volume ends 5% smaller than in the measured structure from which it began. The calculation leaves out thermal and zero-point expansion.", "Learned potentials relaxed some other structures of this formula and put them higher, and DFT didn't calculate them, so one may still be lower.", "The magnetic order is undecided, since the lowest states are too close to rank with confidence."]}, "run_times": {"this_property": ["Our DFT code, r²SCAN+U+rVV10 single point with Bader charges (42 atoms, 120 k-points, spin-polarised): 87 s on 16 vCPUs (AMD EPYC)."]}}